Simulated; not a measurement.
{"formula": "Sc6TaO12", "space_group": "R-3", "property": "magnetic moments under pressure", "method": {"name": "r²SCAN, from cells of slightly less and more volume with the shape and atoms relaxed, at 0 K", "program": "dft", "known_error": "In our tests of r²SCAN on three strongly magnetic metals, the net moment's fall with pressure was within 12% of the measured one in two of them, but three times too small in YFe₂, and in 29 crystals whose d ln m/d ln V was 1 or more, another meta-GGA found no magnetic order in half, and typically differed by a factor of two in the rest."}, "notes": ["The values leave out spin–orbit coupling.", "The remaining notes are on the crystal's structure and ground state.", "Without a U, r²SCAN can turn an insulating oxide or halide with moments into a metal.", "r²SCAN can give a metal moments that are too large, or that the real one lacks, and can choose the wrong order."], "caution": "Some of these results are doubtful; see the notes after them.", "values": {"log_moment_slope_with_log_volume": null, "hydrostatic_bulk_modulus_GPa": 158}, "structure": {"cell": {"a": 9.285, "c": 8.728}, "sites": [["Sc", "18f", 0.035, 0.2513, 0.642], ["Ta", "3a", 0, 0, 0], ["O", "18f", 0.0257, 0.1928, 0.8801], ["O", "18f", 0.0258, 0.2146, 0.394]], "relaxed_in": "r²SCAN", "starting_structure": "a calculated one from the Alexandria database"}, "ground_state": {"method": "r²SCAN", "program": "dft", "energy_above_hull_meV_per_atom": 67, "magnetic_order": "ferromagnetic", "kind_of_order_is_decided_in_this_method": false}, "notes_on_the_results": {"notes": ["With 2% less and more volume (steps of 0.02 in ln V), and the shape and atoms relaxed, in the same magnetic order, the pressure changes by +3.26 and −3.04 GPa, which is a bulk modulus of 158 GPa. Each 1% of volume changes a by 0.36% and c by 0.29%.", "The integral of the spin density's size, which is 0.06 μB per atom, changes by −1.47% when squeezed and by −0.29% when stretched. Those make no single slope, as where the spin state changes. The squeezed side alone gives a d ln m/d ln V of 0.73 and the stretched side −0.15, and neither counts as a result.", "Its elastic constants didn't settle whether the structure is mechanically stable, and these results are for it with its symmetry kept.", "The remaining notes are on the crystal's structure and ground state.", "The magnetic order is undecided, since no order with opposed spins was tried.", "The ground state's Fermi level lies about 0.2 eV below a gap of about 4.5 eV, with 1 hole between them for every 19 atoms."]}, "run_times": {"this_property": ["r²SCAN relaxation in a fixed cell, 5 runs (19 atoms, 8×8×8 k-mesh, spin-polarised): from 40 s (3 steps) to 73 s (5 steps) on 16 vCPUs (AMD EPYC), summing to 4.7 min."]}}